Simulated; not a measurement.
{"formula": "Fe2Sn(PO4)3", "space_group": "R-3c", "property": "orbital make-up of the electronic states", "method": {"name": "r²SCAN+U (U = 2.5 eV on Fe), with Löwdin's projections of the states", "program": "our DFT code", "known_error": "In our tests on eleven compounds of Cr to Ni, VASP's U, which acts on other orbitals than our DFT code's, gave the d states 1 to 9 points more of the valence edge, in one made the lowest empty state another band's, and moved the d states' centre up by up to 0.4 eV and the anion's p down by up to 0.6 in the five where those were compared, while another choice of orbitals often changes a share by 10 to 60% of itself."}, "notes": ["Our DFT code projects the states on free atoms' orbitals, made orthogonal by Löwdin's method, and our own script averages over energy, so counts and shares are approximate.", "A shell's centre is the mean energy of the middle 80% of its filled states, over all its element's atoms, and its marks are the means around their 10% and 90% points. Its count includes its share of the bonds, so a formally empty shell has one too.", "Energies are from the valence-band top, and states are counted down to −12 eV, or −17 for Sn 5s. A shell may have gaps between its marks, so its centre is a mean and needn't be a level. Weight in a distant band can pull a mark far out, and the centre too.", "The U lowers the filled states of the shell that it acts on and raises the empty ones, so these figures depend on its size.", "The shares of the highest filled and the lowest empty state are means over any states that are degenerate with them. Those within 0.3 eV can differ, since a flatter band nearby can outweigh that state.", "The rest of the states lies in shells that aren't named, such as most elements' outer s, or in no orbital, as between the atoms. Most metals' empty p shells aren't projected on, so their neighbours' counts and shares take in part of that weight.", "These states are calculated without spin–orbit coupling, which would split Sn 5p.", "The remaining notes are on the crystal's structure and ground state.", "In our tests on oxides, the gap in r²SCAN with a U missed measured ones by 0.5 eV on average, and was about as often too wide as too narrow.", "r²SCAN+U can choose the wrong magnetic order, or give one to a crystal that really has none."], "caution": "Some of these results are doubtful; see the notes after them.", "values": {"filled_shells": {"Fe 3d": {"electrons_per_atom": 5.6, "centre_eV": -7.35, "lower_mark_eV": -9.4, "upper_mark_eV": -3.5}, "Sn 5s": {"electrons_per_atom": 1.3, "centre_eV": -5.33, "lower_mark_eV": -10.9, "upper_mark_eV": -0.1}, "Sn 5p": {"electrons_per_atom": 0.9, "centre_eV": -6.47, "lower_mark_eV": -10.2, "upper_mark_eV": -3.8}, "P 3p": {"electrons_per_atom": 1.0, "centre_eV": -6.88, "lower_mark_eV": -8.9, "upper_mark_eV": -4.1}, "O 2p": {"electrons_per_atom": 5.1, "centre_eV": -4.73, "lower_mark_eV": -8.7, "upper_mark_eV": -2.3}}, "shares_within_0.3_eV_of_the_valence_band_top_percent": {"Sn 5s": 44, "O 2p": 38, "Fe 3d": 7, "P 3p": 2, "the rest": 9}, "shares_within_0.3_eV_of_the_conduction_band_bottom_percent": {"Sn 5s": 49, "O 2p": 36, "Fe 3d": 2, "P 3p": 2, "the rest": 11}, "shares_of_the_highest_filled_state_percent": {"Sn 5s": 45, "O 2p": 42, "Fe 3d": 5, "P 3p": 1, "the rest": 7}, "shares_of_the_lowest_empty_state_percent": {"Sn 5s": 49, "O 2p": 32, "P 3p": 2, "Fe 3d": 1, "the rest": 15}}, "structure": {"cell": {"a": 8.605, "c": 21.36}, "sites": [["Fe", "12c", 0, 0, 0.1486], ["Sn", "6b", 0, 0, 0], ["P", "18e", 0.2931, 0, 0.25], ["O", "36f", 0.0001, 0.1976, 0.1905], ["O", "36f", 0.017, 0.1822, 0.9204]], "relaxed_in": "r²SCAN+U (U = 2.5 eV on Fe)", "starting_structure": "a calculated one from the Alexandria database"}, "ground_state": {"method": "r²SCAN+U", "program": "our DFT code", "energy_above_hull_meV_per_atom": 101, "magnetic_order": "antiferromagnetic"}, "notes_on_the_results": {"notes": ["What a shell has below the lowest energy that is counted, as in the 2s bands of N, O and F, is left out, so its count can be short. That limit may run through a band here, so the marks and centres of Sn 5p may depend on it.", "The remaining notes are on the crystal's structure and ground state.", "The electrons with a U may settle in several states, and this is the lowest that a search found in this cell."]}, "run_times": {"this_property": ["Our DFT code, r²SCAN+U single point with density of states (36 atoms, 4×4×4 k-mesh, 8×8×8 k-mesh for the density of states, spin-polarised): 1.9 min on 16 vCPUs (AMD EPYC)."]}}